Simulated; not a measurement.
{"formula": "KCoF3", "space_group": "Pm-3m", "property": "relaxed structure and ground state", "method": {"name": "AM05", "program": "VASP 6.6.1", "in_general": "The crystal is relaxed with density functional theory in VASP, a plane-wave PAW code, using AM05, a GGA functional, with spin. DFT starts from a learned potential's guess (PET-MAD or PET-OMat) where that lies near the starting structure, and from the starting structure too where the guess goes far. A few collinear magnetic orders are tried wherever a moment survives, and the relaxation keeps the starting symmetry unless such an order lowers it. All this is at 0 K, for perfectly ordered crystals, without zero-point energy, spin–orbit coupling, a Hubbard U or long-range dispersion forces. VASP gives the energies, forces and stresses, and our own optimiser moves the atoms and the cell, with the stress corrected for the finite cutoff.", "caveats": ["The ground state's runs didn't search the filling of the open d or f shell, so a state of lower energy, perhaps with a gap, may have been missed."]}, "values": {"volume_Å3_per_atom": 13.24, "density_g_per_cm3": 3.89, "band_gap_eV": 0.0, "magnetic_order": "antiferromagnetic", "net_spin_moment_μB_per_formula_unit": 0.0, "largest_atomic_spin_moment_μB": 2.45}, "structure": {"cell": {"a": 4.045}, "sites": [["K", "1a", 0, 0, 0], ["Co", "1b", 0.5, 0.5, 0.5], ["F", "3c", 0, 0.5, 0.5]], "relaxed_in": "AM05", "starting_structure": "a measured one from the Crystallography Open Database", "before_relaxation": {"space_group": "Pm-3m", "cell": {"a": 4.071}, "sites": [["K", "1a", 0, 0, 0], ["Co", "1b", 0.5, 0.5, 0.5], ["F", "3c", 0, 0.5, 0.5]]}}, "measured": ["Measured at an unlisted temperature: a = 4.071 Å (Knox, Acta Crystallographica 14, 583, 1961; COD 2310428). The relaxed volume is 1.9% smaller."], "notes_on_the_results": {"notes": ["Relaxed KCoF₃: space group Pm-3m, 5 atoms in the primitive cell, 13.24 Å³ per atom, 3.89 g/cm³", "Neighbours: K has 12 F at 2.86 Å [KF₁₂ cuboctahedron]. Co has 6 F at 2.02 Å [CoF₆ octahedron]. F has 2 Co at 2.02 Å (180° apart) and 4 K at 2.86 Å. The shortest K–Co distance is 3.50 Å.", "Elemental F couldn't be calculated in AM05, so there is no formation energy.", "Magnetism: antiferromagnetic, with no net moment. Spins are opposed in 2/3 of the Co–Co pairs at 4.05 Å and in 2/3 at 5.72 Å. The spins form alternating (110) layers, 2.9 Å apart. The pairs that F bridges at over 140° are Co–F–Co at 4.05 Å (180°), 2/3 opposed. The moments within atomic spheres, whose radii are about 0.4 of each atom's shortest bond and so grow with it, are Co ±2.45; F ±0.11 and 0.00 μB.", "This is the lowest state found from 15 collinear starts. On the structure relaxed from parallel spins, rougher runs with fewer k-points give the states these energies in meV per Co, by the share of Co–Co pairs that are opposed: this order (2/3 at 4.05 Å), −44; half at 4.05 Å, −42; 1/3 at 4.05 Å, −36; all at 4.05 Å, −4.7; parallel, 0. With each relaxed and with the full k-points, this state lies 53 meV per Co below parallel spins. The list leaves out the state without moments, which lies at +751.", "The Co ions lie on a symmetry axis with their d level partly filled. Uniform strains that split it led to no clearly lower state, but only parallel spins, which gained nothing by it, were started from a Jahn–Teller distortion that alternates from ion to ion. So AM05 could have missed a gap that needs such a distortion, or an order of the orbitals or charges.", "This order strains the crystal by up to 2.1%, which is averaged out in the structure above. Before that averaging, Co has 6 F (2 at 1.98 and 4 at 2.04 Å).", "Band gap (AM05): none, so it is a metal. The density of states at the Fermi level, averaged over about 0.1 eV, is 1.44 per eV per atom."]}, "run_times": {"this_calculation": ["VASP, AM05 single point, 22 runs: from 17 s (5 atoms, 128 k-points, spin-polarised, light settings) to 14 min (10 atoms, 4×4×4 k-mesh, spin-polarised, light settings) on 16 vCPUs, summing to 51 min.", "VASP, AM05 single point (20 atoms, 64 k-points, spin-polarised, light settings): 2.9 min on 32 vCPUs (AMD EPYC).", "The learned potential PET-OMat, finite-difference Hessian to precondition DFT's relaxation, 4 runs: from 8 s (5 atoms) to 13 s (10 atoms) on 4 vCPUs (Intel Xeon), summing to 42 s.", "VASP, AM05 relaxation, 4 runs (spin-polarised): from 32 s (5 atoms, 250 k-points, 2 steps) to 15 min (10 atoms, 144 k-points, 6 steps) on 16 vCPUs, summing to 34 min.", "VASP, AM05 single point with band energies (10 atoms, 350 k-points, bands at 108 k-points, spin-polarised): 4.7 min on 16 vCPUs (AMD EPYC).", "Together these used 25 vCPU-hours."]}}